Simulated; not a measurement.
{"formula": "Y3AlO6", "space_group": "Cmc2_1", "property": "point defect", "of": {"defect": "interstitial O"}, "method": {"name": "HSE06 supercell at one k-point, with the atoms held where r²SCAN left them after a search in PBEsol, and corrected for its size", "program": "VASP 6.6.1, with our DFT code for the band gap and the permittivities, and pydefect 0.10.1 for the correction", "known_error": "This sort of defect wasn't checked systematically, but donors' levels deeper than 0.1 eV were 0.3 eV from measured ones on average, and anion vacancies' 0.5 eV."}, "notes": ["Charges from +2 to −2 were calculated, in a supercell of 80 atoms whose images lie 10.3 Å apart. There, at one mean-value k-point, away from Γ, VASP relaxed 18 defect structures with PBEsol, and then, with r²SCAN, the best at each charge that the defect held. A relaxation stops, often at its first step in the second functional, once it is predicted to gain under 4 meV more in the first or 8 meV in the second, and that gain is counted. One that runs out of steps may have up to 50 meV left. The size correction (after Kumagai and Oba) uses a static permittivity of 12.8 to 13.7 by axis.", "Only its likeliest places were calculated, so a lower one may have been missed. Only the nearest neighbours are listed, so longer bonds may be left out.", "The remaining notes are on the crystal's structure and ground state.", "The gap in r²SCAN is typically 20 to 30% too narrow, by our tests."], "caution": "Some of these results are doubtful; see the notes after them.", "structure": {"cell": {"a": 8.818, "b": 11.051, "c": 5.355}, "sites": [["Y", "4a", 0, 0.1032, 0], ["Y", "8b", 0.1927, 0.3941, 0.0447], ["Al", "4a", 0, 0.3056, 0.5813], ["O", "4a", 0, 0.2864, 0.2539], ["O", "4a", 0, 0.4548, 0.7065], ["O", "8b", 0.153, 0.238, 0.7453], ["O", "8b", 0.1605, 0.0157, 0.2738]], "relaxed_in": "r²SCAN", "starting_structure": "a calculated one from the Materials Project"}, "values": {"host_band_gap_eV": 6.08, "stable_charges": [2, 0, -2], "further_charges_may_be_stable": true, "transition_levels": [{"charges": "+2/0", "above_valence_band_eV": 0.75, "below_conduction_band_eV": 5.33}, {"charges": "0/-2", "above_valence_band_eV": 2.48, "below_conduction_band_eV": 3.6}]}, "ground_state": {"method": "r²SCAN", "program": "our DFT code", "energy_above_hull_meV_per_atom": 15, "magnetic_order": "none"}, "notes_on_the_results": {"notes": ["VASP then ran HSE06 on five of the defect's structures and on the perfect cell, with the atoms held. Those are the states that were stable in r²SCAN or might become so, and the hybrid hasn't tested any other charge. The valence-band top is the perfect cell's highest level, moved by r²SCAN's step from its k-point to the true top, and the gap of 6.1 eV is HSE06's by our DFT code.", "As the Fermi level rises through the gap, the defect's charge goes from +2 to 0, then −2. (+2/0) lies 0.75 eV above the valence-band top and 5.33 eV below the conduction-band bottom. It takes more than one electron at once, but there the charge +1 lies 0.04 eV higher, so near that a negative U isn't shown. (0/−2) lies 2.48 eV above the valence-band top and 3.60 eV below the conduction-band bottom. It takes more than one electron at once (negative U), and there the charge −1 lies 0.32 eV higher.", "Counting from the valence-band top, the study from r²SCAN's energies, in the same gap, has (+2/+1) at 0.58 eV; (+1/0) at 0.94 eV; (0/−2) at 2.39 eV.", "At a charge of −2, it has 1 Al at 1.84 Å and 5 Y at 2.43 to 2.64 Å. At a charge of 0, it has 1 O at 1.48 Å. At a charge of +2, it has 2 O at 1.49 Å.", "At a charge of +2, HSE06 leaves a force of 1.4 eV/Å, net of any in the perfect cell, on an atom, so that state might gain up to some tenths of an eV by relaxing.", "In the study in r²SCAN, the last hole at a charge of +2 is bound hardly more deeply, if at all, than one that traps itself in the perfect crystal, which gains 0.62 eV with its self-interaction avoided. So it may belong or pass to the host, and that charge may not be stable. HSE06 often makes so wide a gap too narrow, by a few tenths of an eV or, in the widest, by over 2 eV, so levels may lie further from one edge or both than is given, and one just inside the true gap may be missed.", "The remaining notes are on the crystal's structure and ground state.", "Learned potentials relaxed some other structures of this formula and put them higher, and DFT didn't calculate them, so one may still be lower."]}, "run_times": {"this_property": ["Our DFT code, r²SCAN single point (20 atoms, 48 k-points): 19 s on 4 vCPUs (Intel Xeon Platinum 8488C).", "Our DFT code, HSE06 single point with band energies (20 atoms, 36 k-points, bands at 5 k-points): 1.9 min on 16 vCPUs (AMD EPYC).", "Our DFT code, r²SCAN single point with band energies (20 atoms, 90 k-points, bands at 4 k-points): 14 s on 4 vCPUs (AMD EPYC 9R45).", "Our DFT code, r²SCAN DFPT Γ-point phonons, permittivity and Born charges with their ground state (20 atoms, 48 k-points, further k-points of its own for the field's response): 39 s on 16 vCPUs (AMD EPYC).", "pydefect, finite-size charge corrections, 19 runs: 2 to 3 s each on 4 vCPUs, summing to 40 s.", "Its runs, timed or not, include those on the perfect crystal, and the semilocal search for the defect's structures."]}}